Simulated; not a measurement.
{"formula": "Rb6Cu2O5", "space_group": "Cm", "property": "relaxed structure and formation energy", "method": {"name": "r²SCAN", "program": "dft", "known_error": "On oxides and halides in our tests, it missed measured formation enthalpies by 0.07 eV per atom and volumes by 1% on average. Its competing phases and elements may have used any of our builds. Put on one zero, their energies agreed within 0.13 meV per atom in nine of ten, but about one magnetic run in fifty ended in another state."}, "notes": ["The hull is built from a list of measured and predicted phases of these elements, in the same method. Most of those were relaxed by a learned potential and then loosely by DFT, which in a few left the potential's cell as it was.", "In our tests the cohesive energies of 22 transition metals missed by 0.4 eV per atom on average, and a compound carries its elements' errors in proportion.", "A label such as Rb1 counts that element's sites, in the structure's order.", "The formation energy is relative to bcc Rb, fcc Cu and O₂ molecules.", "Our list of phases has no other structure of this formula, so none was compared.", "r²SCAN binds monovalent Cu in oxides too weakly against divalent Cu and the metal, by about 0.1 eV for each Cu atom in our test against measurement. So it makes Cu₂O unstable against CuO and Cu, though the real one is stable.", "r²SCAN can choose the wrong magnetic order, or give one to a crystal that really has none."], "caution": "Some of these results are doubtful; see the notes after them.", "values": {"formation_energy_eV_per_atom": -1.116, "energy_above_hull_meV_per_atom": 35, "cohesive_energy_eV_per_atom": 3.15, "band_gap_eV": 0.94, "gap_is_direct": false, "least_direct_gap_eV": 0.97, "density_g_per_cm3": 4.22, "volume_Å3_per_atom": 21.79, "magnetic_order": "ferromagnetic", "kind_of_order_is_decided_in_this_method": false, "net_moment_μB_per_formula_unit": 2.0, "dimensions_of_bonding": 3, "is_polar": true, "nearest_neighbours_Å": {"Cu–O": 1.84, "Rb–O": 2.7}, "neighbours": {"Rb1": "4 O (2 at 2.80 and 2 at 3.43 Å, the nearest two 65° apart), 1 Cu at 3.18 Å and 1 Rb at 3.38 Å [RbO₄, all to one side, with angles of 59, 65, 80 and 111°; 1 more O at 3.85 Å]", "Rb2": "5 O (1 at 2.93, 2 at 3.03 and 2 at 3.04 Å)", "Rb3": "4 O at 2.70 to 2.86 Å [RbO₄, with angles of 95 to 144°]", "Rb4": "5 O at 2.81 to 3.12 Å", "Cu1 and Cu2": "3 O at 1.84 to 1.89 Å [CuO₃ trigonal plane]", "O1": "2 Cu at 1.85 and 1.89 Å (155° apart) and 3 Rb (2 at 2.84 and 1 at 2.93 Å)", "O2": "1 Cu at 1.85 Å and 6 Rb at 2.75 to 3.12 Å", "O3": "1 Cu at 1.84 Å and 6 Rb (5 at 2.70 to 3.03 and 1 at 3.43 Å)"}, "shortest_distances_of_other_pairs_Å": {"Cu–Cu": 3.66}, "lowest_mixture_of_other_formulas": [{"formula": "Rb3CuO3", "space_group": "P-1", "share_of_atoms": 0.538, "formation_energy_eV_per_atom": -1.164, "structure_is_by_analogy": true}, {"formula": "Rb3CuO2", "space_group": "P2_1/c", "share_of_atoms": 0.462, "formation_energy_eV_per_atom": -1.137, "structure_is_from": "the Materials Project"}], "energy_above_that_mixture_meV_per_atom": 35}, "structure": {"cell": {"a": 7.072, "b": 11.809, "c": 6.799, "beta": 93.7}, "sites": [["Rb", "2a", 0, 0, 0], ["Rb", "2a", 0.2912, 0, 0.6251], ["Rb", "4b", 0.1368, 0.2902, 0.7936], ["Rb", "4b", 0.148, 0.2643, 0.2982], ["Cu", "2a", 0.4399, 0, 0.1339], ["Cu", "2a", 0.8417, 0, 0.5005], ["O", "2a", 0.6017, 0, 0.3597], ["O", "4b", 0.3333, 0.128, 0.0136], ["O", "4b", 0.4358, 0.3581, 0.5614]], "relaxed_in": "r²SCAN", "before_relaxation": {"source": "a calculated one from the Open Quantum Materials Database", "space_group": "Cm", "cell": {"a": 7.119, "b": 11.51, "c": 6.859, "beta": 92.22}, "sites": [["Rb", "2a", 0, 0, 0], ["Rb", "2a", 0.2891, 0, 0.6371], ["Rb", "4b", 0.14, 0.2938, 0.8184], ["Rb", "4b", 0.1428, 0.2588, 0.3209], ["Cu", "2a", 0.4367, 0, 0.157], ["Cu", "2a", 0.8265, 0, 0.5095], ["O", "2a", 0.6038, 0, 0.3671], ["O", "4b", 0.3308, 0.1312, 0.0349], ["O", "4b", 0.455, 0.3689, 0.6021]]}}, "notes_on_the_results": {"notes": ["DFT reaches this structure both by itself and after a learned potential has taken the relaxation's first steps. No distortion of lower symmetry was looked for, except any that an order of spins or orbitals brings, so the crystal may be unstable against one.", "Another state ties with parallel spins, which are shown by convention.", "Through its 3 O, each Cu shares a corner with 1 Cu (Cu–O–Cu 155°). That count leaves out Rb.", "The magnetic order is undecided, since the lowest states are too close to rank with confidence.", "The gap depends on the order: in r²SCAN and on the same k-points, another state, with opposed spins and no net moment, has a gap that is 0.07 eV wider.", "The band gap is indirect, from Γ to a point near k = (0.28, 0, 0.12). At their nearest, the two edges' k-points lie 0.28 Å⁻¹ apart. Both edges of the gap belong to the minority spin. The least direct gap within one spin lies at a point near k = (0, 0.58, 0). Here k is in the reciprocal axes of the conventional cell.", "Without a U, the gap in r²SCAN of a compound with moments on an open d shell can be several times too narrow."]}, "run_times": {"relaxation_and_ground_state": ["The learned potential PET-MAD, first guess at the structure, which DFT may not use (13 atoms): 13 s on 4 vCPUs (AMD EPYC).", "r²SCAN single point, 7 runs (13 atoms): from 16 s (48 k-points, light settings) to 31 s (48 k-points, spin-polarised, light settings) on 4 vCPUs, summing to 2.7 min.", "r²SCAN single point, 15 runs (spin-polarised): from 12 s (26 atoms, 24 k-points, light settings) to 63 s (26 atoms, 80 k-points) on 16 vCPUs (Intel Xeon), summing to 5.7 min.", "r²SCAN relaxation, 2 runs (13 atoms, spin-polarised): 17 s (32 k-points, 6 steps) and 45 s (72 k-points, 10 steps) on 16 vCPUs (Intel Xeon).", "r²SCAN single point with band energies, 2 runs (13 atoms, 160 k-points, spin-polarised): 42 s (bands at 58 k-points) and 49 s (bands at 152 k-points) on 16 vCPUs (Intel Xeon).", "Together these used 2.4 vCPU-hours."]}}